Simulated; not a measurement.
{"formula": "Sr2Rh2Sn", "space_group": "Fdd2", "property": "Mössbauer parameters", "of": {"nucleus": "119Sn"}, "method": {"name": "r²SCAN", "program": "dft", "known_error": "In our tests its isomer shifts missed 27 measured ones by 0.12 mm/s on average, and its splittings were typically a quarter off, and too large for tin(II)."}, "notes": ["The parameters are for atoms at rest. Velocities are for the γ ray of 23.87 keV. The splitting has the sign of eQVzz, for the excited level's tabulated quadrupole moment Q of −132 mb (Stone, IAEA, INDC(NDS)-0833, 2021).", "The isomer shift is against CaSnO₃ or SnO₂, from the density at the nucleus by a straight line that is fitted to the measured shifts of 27 sites. How well it ranks similar crystals hasn't been tested.", "Spin–orbit coupling is left out, which can move the gradients at and beside Sn. In our tests it moved some heavy elements' by next to nothing, and Bi's in Bi₂Se₃ by over half."], "values": {"sites": {"Sn": {"isomer_shift_mm_per_s": 1.74, "quadrupole_splitting_mm_per_s": 1.23, "Vzz_1e21_V_per_m2": -14.9, "asymmetry": 0.02, "Vzz_axis": "at 16° to its shortest bond (to Rh)"}}}, "structure": {"cell": {"a": 10.614, "b": 15.848, "c": 5.955}, "sites": [["Sr", "16b", 0.0781, 0.201, 0], ["Rh", "16b", 0.0855, 0.1284, 0.4981], ["Sn", "8a", 0, 0, 0.2676]], "relaxed_in": "r²SCAN", "starting_structure": "a calculated one, made by putting other elements into a structure from the Materials Project or the Crystallography Open Database and relaxing it with the learned potential PET-OMat"}, "ground_state": {"method": "r²SCAN", "program": "dft", "energy_above_hull_meV_per_atom": 39, "magnetic_order": "none"}, "notes_on_the_results": {"notes": ["By Löwdin's projections, Sn's valence shell holds 1.27 s and 2.81 p electrons, of which the p orbital along the axis of Vzz holds 0.98 electrons, and the two across it 0.92 each on average. These counts move charge from anions to cations, so they compare only between sites with like neighbours, and to about 0.03 electron. In our tests an imbalance of under 0.2 electron followed the gradient poorly. In a few test crystals an s electron was worth about +3.6 mm/s of shift, and a p electron −0.4.", "The remaining notes are on the crystal's structure and ground state.", "The crystal lies 39 meV per atom above another structure of this formula, one from OQMD in space group C2/c."]}, "run_times": {"this_property": ["r²SCAN single point with electric field gradients, 2 runs (10 atoms): 16 s (768 k-points) and 28 s (1,620 k-points) on 16 vCPUs (AMD EPYC).", "r²SCAN single point (10 atoms, 480 k-points): 30 s on 16 vCPUs (Intel Xeon).", "Together these used 20 vCPU-minutes."]}}